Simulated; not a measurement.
{"formula": "NiPd3Cu4", "space_group": "P4/mmm", "property": "electric field gradients and quadrupole couplings", "method": {"name": "r²SCAN", "program": "our DFT code", "known_error": "In our tests on 74 crystals, none a known magnet or with a U, 83 quadrupole couplings lay typically 10% from the measured ones, but small ones can be far off, and in four salts with nearly degenerate d orbitals Fe's Mössbauer splittings were mostly 1.6 to 3 times too large."}, "notes": ["The gradients are for atoms at rest. Vzz is the tensor's principal value of largest size. A coupling is the size of eQVzz/h, for the isotope's tabulated quadrupole moment Q (Stone, IAEA, INDC(NDS)-0833, 2021). A site's number counts its element's sites in the structure's order.", "The gradient at Ni is less sure than the known error says. In our repeats of gradients over 0.3 × 10²¹ V/m² that passed our other checks, our DFT code's and VASP's sizes differed by over a quarter at 17 of 48 sites of Ni and 12 of 44 of Ir, against 4% of all others.", "The gradients are those of the magnetic state, whose order, uneven filling of the orbitals or slight distortion can give a site a gradient or an asymmetry that the structure's symmetry forbids. Where it makes a site's atoms differ, the largest is given. An NQR line leaves out the hyperfine field of that order, which would split it.", "The remaining notes are on the crystal's structure and ground state.", "r²SCAN can give a metal moments that are too large, or that the real one lacks, and can choose the wrong order."], "caution": "Some of these results are doubtful; see the notes after them.", "values": {"sites": {"Ni": {"Vzz_1e21_V_per_m2": -7.32, "asymmetry": 0.0, "isotope": "61Ni", "quadrupole_coupling_size_MHz": 28.7, "highest_NQR_line_MHz": 14.3}, "Pd1": {"Vzz_1e21_V_per_m2": 1.04, "asymmetry": 0.0, "isotope": "105Pd", "quadrupole_coupling_size_MHz": 16.6, "highest_NQR_line_MHz": 4.99}, "Pd2": {"Vzz_1e21_V_per_m2": 0.71, "asymmetry": 0.0, "isotope": "105Pd", "quadrupole_coupling_size_MHz": 11.3, "highest_NQR_line_MHz": 3.38}, "Cu1": {"Vzz_1e21_V_per_m2": -0.29, "asymmetry": 0.0, "Vzz_axis": "along c (towards a neighbouring Cu)", "isotope": "63Cu", "quadrupole_coupling_size_MHz": 1.53, "highest_NQR_line_MHz": 0.767}, "Cu2": {"Vzz_1e21_V_per_m2": -0.32, "asymmetry": 0.0, "Vzz_axis": "along c", "isotope": "63Cu", "quadrupole_coupling_size_MHz": 1.68, "highest_NQR_line_MHz": 0.842}}}, "structure": {"cell": {"a": 2.938, "c": 11.748}, "sites": [["Ni", "1a", 0, 0, 0], ["Pd", "1b", 0, 0, 0.5], ["Pd", "2g", 0, 0, 0.2392], ["Cu", "2h", 0.5, 0.5, 0.1093], ["Cu", "2h", 0.5, 0.5, 0.3702]], "relaxed_in": "r²SCAN", "starting_structure": "a calculated one from the Alexandria database"}, "ground_state": {"method": "r²SCAN", "program": "our DFT code", "energy_above_hull_meV_per_atom": 44, "magnetic_order": "ferromagnetic", "kind_of_order_is_decided_in_this_method": false}, "notes_on_the_results": {"notes": ["At Cu2, a coarser mesh of k-points changes the gradient by 7%.", "By Löwdin's projections, Cu1's d orbitals hold 9.75 electrons, and dxy + dx²−y² − (dxz + dyz)/2 − dz² is +0.01, with z along the axis of Vzz; Cu2's d orbitals hold 9.77 electrons, and dxy + dx²−y² − (dxz + dyz)/2 − dz² is −0.01, with z along the axis of Vzz. These counts move charge from anions to cations, so they compare only between sites with like neighbours, and to about 0.03 electron. A positive imbalance makes Vzz more positive, but uneven p orbitals, which aren't counted, often outweigh it.", "The gradient at Pd1 and Pd2 is what is left of large parts that cancel. In our repeats of gradients over 0.3 × 10²¹ V/m² that passed our other checks, our DFT code's and VASP's sizes differed by over a quarter at 3 of 36 sites of Pd and 12 of 55 of Pt.", "At Ni, Pd1 and Pd2, a coarser mesh of k-points may change the gradient by up to a quarter, or by 0.04 × 10²¹ V/m² where it is small.", "The remaining notes are on the crystal's structure and ground state.", "The magnetic order is undecided, since the lowest states are too close to rank with confidence."]}, "run_times": {"this_property": ["Our DFT code, r²SCAN single point with electric field gradients, 2 runs (8 atoms, spin-polarised): 54 s (1,800 k-points) and 1.9 min (3,920 k-points) on 16 vCPUs (AMD EPYC).", "Our DFT code, r²SCAN single point (8 atoms, 1,152 k-points, spin-polarised): 2.7 min on 4 vCPUs (AMD EPYC).", "Together these used 56 vCPU-minutes."]}}